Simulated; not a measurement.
{"material": "amorphous Al₀.₇Nd₀.₃O₁.₅ on monolayer WS₂", "family": "amorphous insulators on monolayer channels", "design": {"channel": "WS2", "host": "Al", "guest": "Nd", "share": 0.3, "nitrogen": 0}, "what": "one periodic stack of amorphous Al₀.₇Nd₀.₃O₁.₅ and monolayer WS₂, with two interfaces", "formula": "Al35Nd15W12H8O79S24", "method": "A stack is periodic, with one perfect trigonal prismatic sheet of 12 formula units between the two faces of a film of the insulator. The film was melted and quenched alone by the learned potential PET-MAD, with every mass set to 25 u, and four hydrogens on each face, which extra anions balance (two H₂O in an oxide). Restraints kept it within 21 Å, the anions apart, and each hydrogen on an anion near its face. That potential, with D3's dispersion, laid the sheet on the film and set the stack's height. Then r²SCAN+rVV10 relaxed its atoms for up to about eight steps at Γ, and r²SCAN at one other k-point lined up the sheet and the film's middle by the potentials at their atoms. The insulator's edges are medians over 6 cells of the glass alone, which PET-MAD quenched and r²SCAN relaxed. They are from PBE0 with 1/ε∞ of exact exchange, in one snapshot of PET-MAD's zero-point and 300 K vibrations. The sheet is cut from the 2H crystal, as r²SCAN+rVV10 relaxes that. Its edges are the free sheet's in HSE06, each moved as spin–orbit coupling moves r²SCAN's. The code is our DFT code, but for the crystal, the spin–orbit shifts and the glass's ε∞, which are VASP's.", "check_against_measurements": {"summary": "This method failed its check, against 20 barriers for holes by photoemission on MoS₂ and WS₂ of one or more layers. A change of insulator was 1.31 eV off (root mean square), where 0.5 was allowed and predicting no change gives 1.28. The values were 1.0 eV off, and the worst, one each of TiO₂ and ZnO, 2.5 eV. Three changes of channel on silica were 0.95 eV off, against 0.57. Six conduction edges by internal photoemission were from 0.4 eV too low to 1.4 eV too high. These figures are from before hydrogen was tethered to the anions in the melt. The channel's gap, which the barrier for electrons subtracts, is unchecked, as are the density, the permittivity and the bonds.", "properties": {}}, "known_limit": "Where our DFT code holds a lanthanide's 4f shell in the core, it uses pslibrary's PAW files with an added f projector. That projector was set by agreement with VASP, so a repeat in VASP isn't wholly independent.", "caveats": ["The barriers rest on the dipoles of the film's faces, which the potential and the assumed amount of hydrogen set, and the standard errors leave that out. The potential feels no long-range field, and nothing keeps a film unpolarised. So a stack's barriers are for the film's middle, between faces whose own can differ by 2 eV. An insulator that is grown on a sheet may meet it quite differently, and its screening of the sheet's gap isn't included.", "A stack has a gap if r²SCAN gives it over 0.3 eV at its one k-point. The others are averaged in, and the mean is unsound if they are the majority.", "The learned potential treated Nd as La. DFT has Nd with its 4f shell in the core, so the edges leave out any 4f levels.", "By our own rule, a cell is partly crystallised if its cations' strongest Bragg peak is over half a perfect crystal's. Glassy ones have 0.15 to 0.4 of it, and some lie between.", "The hybrid's gaps of these glasses can miss those of real films by about 2 eV either way. Silica's is 9.9 eV against a measured 8.9 (Afanas'ev and Stesmans, 2000).", "The quick quench leaves defects in some films, such as molecules of water, or silicon with under four anions."], "against_photoemission": "This very pair wasn't compared. In the check's Al₂O₃ on monolayer WS₂, the barrier for holes is 0.32 eV above one group's measured value. This design may miss by another amount.", "this_stack": {"electron_barrier_ev": 2.511, "hole_barrier_ev": 1.729, "r2scan_gap_at_one_k_point_ev": 1.913}, "mean_of_all_stacks": {"electron_barrier_ev": 2.487, "hole_barrier_ev": 1.757, "percent_with_a_gap": 100.0}, "partly_crystallised": false, "strongest_bragg_peak_of_the_cations": 0.172, "closest_pair_across_without_hydrogen": {"atoms": "S–O", "angstrom": 2.69}, "hydrogens_on_no_anion": 0, "oxygens_with_two_or_more_hydrogens": 0, "quench_ps": 14.4, "structure_from_learned_potential": {"lattice_angstrom": [[10.97, 0.0, 0.0], [-5.485, 9.5, 0.0], [0.0, 0.0, 24.809]], "sites_fractional": [["W", 0.194, 0.7037, 0.0609], ["S", 0.8629, 0.3732, 0.9958], ["S", 0.8601, 0.3691, 0.1218], ["W", 0.3625, 0.0372, 0.0603], ["S", 0.028, 0.7035, 0.9975], ["S", 0.0271, 0.7025, 0.1241], ["W", 0.1951, 0.2035, 0.0604], ["S", 0.8618, 0.8688, 0.9963], ["S", 0.8593, 0.8718, 0.1221], ["W", 0.3613, 0.5373, 0.0604], ["S", 0.0313, 0.2037, 0.9963], ["S", 0.0258, 0.2026, 0.122], ["W", 0.5275, 0.8712, 0.0579], ["S", 0.196, 0.539, 0.9978], ["S", 0.1936, 0.5355, 0.1235], ["W", 0.5279, 0.3705, 0.0598], ["S", 0.1934, 0.0335, 0.9994], ["S", 0.1948, 0.037, 0.1235], ["W", 0.6943, 0.7036, 0.0591], ["S", 0.3613, 0.3714, 0.9976], ["S", 0.3612, 0.3704, 0.1231], ["W", 0.8612, 0.0371, 0.0579], ["S", 0.5267, 0.702, 0.9962], ["S", 0.5292, 0.7078, 0.1215], ["W", 0.6942, 0.2059, 0.0574], ["S", 0.3587, 0.8694, 0.9966], ["S", 0.3638, 0.8712, 0.123], ["W", 0.8612, 0.5373, 0.06], ["S", 0.5251, 0.2039, 0.9958], ["S", 0.5297, 0.2048, 0.1223], ["W", 0.0265, 0.868, 0.0609], ["S", 0.6945, 0.5368, 0.9966], ["S", 0.6943, 0.5387, 0.1226], ["W", 0.0278, 0.3705, 0.0593], ["S", 0.6946, 0.0375, 0.9943], ["S", 0.6945, 0.0404, 0.1185], ["O", 0.5532, 0.3835, 0.7301], ["O", 0.1242, 0.1965, 0.6067], ["O", 0.6433, 0.0057, 0.5097], ["Al", 0.5045, 0.8163, 0.5137], ["O", 0.4779, 0.0844, 0.4408], ["Nd", 0.0012, 0.423, 0.3962], ["O", 0.2264, 0.6383, 0.6671], ["Al", 0.8019, 0.8089, 0.5229], ["O", 0.3319, 0.6784, 0.8423], ["O", 0.6261, 0.4031, 0.2486], ["O", 0.8108, 0.437, 0.4336], ["Al", 0.4621, 0.3919, 0.489], ["Al", 0.214, 0.6126, 0.5481], ["O", 0.3728, 0.4216, 0.5953], ["Al", 0.8221, 0.0821, 0.4898], ["O", 0.2358, 0.3451, 0.428], ["Al", 0.7854, 0.0411, 0.8221], ["Al", 0.9328, 0.1616, 0.7024], ["Al", 0.6911, 0.3792, 0.5581], ["Al", 0.8768, 0.0553, 0.3598], ["Nd", 0.6303, 0.0468, 0.6275], ["Al", 0.7507, 0.2601, 0.3107], ["O", 0.8041, 0.8919, 0.3285], ["Nd", 0.6924, 0.7875, 0.7227], ["O", 0.3076, 0.1557, 0.3783], ["Nd", 0.7221, 0.782, 0.248], ["O", 0.3251, 0.2297, 0.5133], ["O", 0.9548, 0.9154, 0.7575], ["Al", 0.3281, 0.5339, 0.8092], ["O", 0.3891, 0.9073, 0.5246], ["Nd", 0.9916, 0.5431, 0.6448], ["O", 0.6293, 0.8817, 0.8125], ["O", 0.9761, 0.3354, 0.6842], ["O", 0.8695, 0.4424, 0.3085], ["Nd", 0.1268, 0.1013, 0.453], ["O", 0.944, 0.2636, 0.4794], ["O", 0.7005, 0.4472, 0.6262], ["Al", 0.2212, 0.8884, 0.5417], ["O", 0.1013, 0.2064, 0.7273], ["O", 0.1068, 0.4521, 0.5823], ["O", 0.3889, 0.2159, 0.6422], ["Al", 0.7475, 0.6328, 0.6202], ["O", 0.5898, 0.1968, 0.557], ["O", 0.6579, 0.1814, 0.2509], ["O", 0.0554, 0.1115, 0.3624], ["Al", 0.948, 0.0912, 0.5943], ["O", 0.8206, 0.0087, 0.4274], ["O", 0.9074, 0.9988, 0.5306], ["Nd", 0.9751, 0.3488, 0.7991], ["O", 0.5431, 0.8497, 0.6871], ["O", 0.615, 0.1976, 0.6854], ["O", 0.1944, 0.5178, 0.7642], ["O", 0.2498, 0.3626, 0.839], ["Al", 0.0019, 0.8159, 0.7156], ["O", 0.0433, 0.3642, 0.8952], ["O", 0.9556, 0.1166, 0.8494], ["O", 0.8586, 0.1819, 0.5764], ["O", 0.8134, 0.1118, 0.7561], ["O", 0.2536, 0.7237, 0.2612], ["Al", 0.5618, 0.32, 0.668], ["Al", 0.1807, 0.6688, 0.7856], ["Nd", 0.288, 0.8123, 0.4173], ["O", 0.2194, 0.0158, 0.5827], ["O", 0.6187, 0.4653, 0.526], ["O", 0.7031, 0.9714, 0.2245], ["Al", 0.1953, 0.1377, 0.3202], ["Al", 0.6738, 0.4172, 0.3933], ["O", 0.1588, 0.9721, 0.6971], ["O", 0.0343, 0.5934, 0.8304], ["O", 0.7367, 0.1649, 0.8489], ["O", 0.4257, 0.5286, 0.4954], ["Al", 0.3645, 0.8007, 0.6887], ["Al", 0.0997, 0.2411, 0.8855], ["O", 0.5029, 0.5743, 0.2308], ["O", 0.301, 0.3225, 0.3106], ["O", 0.8258, 0.7627, 0.4587], ["O", 0.1817, 0.5714, 0.4792], ["O", 0.5131, 0.3528, 0.8355], ["O", 0.1641, 0.0018, 0.2786], ["O", 0.8529, 0.0209, 0.6555], ["O", 0.7088, 0.5579, 0.35], ["O", 0.4498, 0.9926, 0.845], ["O", 0.6161, 0.2593, 0.3531], ["O", 0.4408, 0.5458, 0.379], ["O", 0.4843, 0.5738, 0.7766], ["Al", 0.5274, 0.0764, 0.5043], ["Nd", 0.0908, 0.777, 0.2963], ["Al", 0.9573, 0.3428, 0.5423], ["O", 0.8717, 0.4415, 0.5503], ["O", 0.7608, 0.6246, 0.791], ["Nd", 0.3265, 0.5601, 0.2935], ["O", 0.3917, 0.69, 0.566], ["Al", 0.3254, 0.5477, 0.4378], ["Al", 0.1256, 0.0695, 0.7501], ["O", 0.2227, 0.18, 0.8986], ["Al", 0.3315, 0.2559, 0.839], ["Al", 0.5842, 0.49, 0.7865], ["O", 0.8619, 0.7114, 0.6745], ["O", 0.1295, 0.7112, 0.5647], ["Al", 0.4896, 0.5941, 0.5669], ["Al", 0.3652, 0.3587, 0.3797], ["O", 0.5257, 0.7712, 0.3009], ["Al", 0.2873, 0.0291, 0.647], ["O", 0.1514, 0.8934, 0.4785], ["Nd", 0.6557, 0.7419, 0.3946], ["O", 0.5106, 0.3728, 0.4228], ["O", 0.8466, 0.1924, 0.3409], ["Al", 0.4514, 0.124, 0.3767], ["Nd", 0.2323, 0.4218, 0.6651], ["Al", 0.2921, 0.2317, 0.583], ["O", 0.0572, 0.6901, 0.3902], ["O", 0.4568, 0.7523, 0.447], ["O", 0.8554, 0.718, 0.5652], ["Al", 0.7701, 0.5233, 0.2891], ["O", 0.3769, 0.9386, 0.6497], ["O", 0.8704, 0.6821, 0.2562], ["Nd", 0.4711, 0.9223, 0.2603], ["O", 0.3882, 0.9652, 0.3413], ["O", 0.2698, 0.1226, 0.7924], ["O", 0.3381, 0.8184, 0.7597], ["O", 0.8047, 0.3998, 0.7766], ["O", 0.2297, 0.5774, 0.3783], ["O", 0.6003, 0.6472, 0.6312], ["O", 0.0377, 0.6846, 0.7403], ["Al", 0.8935, 0.5811, 0.7905], ["Nd", 0.5843, 0.2015, 0.7794], ["Al", 0.4551, 0.8446, 0.8181], ["Nd", 0.9449, 0.6489, 0.4796], ["O", 0.6307, 0.7665, 0.5353], ["H", 0.5051, 0.4988, 0.212], ["H", 0.7496, 0.0707, 0.2171], ["H", 0.5358, 0.3754, 0.2645], ["H", 0.6331, 0.2524, 0.2388], ["H", 0.2099, 0.1057, 0.9234], ["H", 0.3546, 0.9757, 0.845], ["H", 0.0983, 0.456, 0.9113], ["H", 0.7207, 0.1663, 0.8869]]}, "structure_after_r2scan": {"lattice_angstrom": [[10.97, 0.0, 0.0], [-5.485, 9.5, 0.0], [0.0, 0.0, 24.809]], "sites_fractional": [["W", 0.2425, 0.7305, 0.0642], ["S", 0.911, 0.4006, 0.9992], ["S", 0.9084, 0.3961, 0.1261], ["W", 0.4105, 0.0636, 0.0637], ["S", 0.0764, 0.7312, 0.0008], ["S", 0.0754, 0.729, 0.128], ["W", 0.2433, 0.23, 0.0636], ["S", 0.9104, 0.8959, 0.0001], ["S", 0.907, 0.8977, 0.127], ["W", 0.4095, 0.5636, 0.063], ["S", 0.0776, 0.2298, 1.0], ["S", 0.0753, 0.2301, 0.126], ["W", 0.5769, 0.898, 0.0621], ["S", 0.2431, 0.5654, 0.0003], ["S", 0.2425, 0.5623, 0.1267], ["W", 0.5754, 0.3973, 0.0628], ["S", 0.2417, 0.06, 0.0023], ["S", 0.2437, 0.064, 0.1275], ["W", 0.742, 0.7302, 0.0629], ["S", 0.4086, 0.3967, 0.9996], ["S", 0.4093, 0.3971, 0.1264], ["W", 0.9093, 0.0638, 0.0622], ["S", 0.5759, 0.73, 0.9992], ["S", 0.5755, 0.7318, 0.1255], ["W", 0.7433, 0.2327, 0.0611], ["S", 0.408, 0.8964, 0.0001], ["S", 0.4119, 0.8975, 0.127], ["W", 0.9093, 0.5644, 0.0636], ["S", 0.5736, 0.2301, 0.999], ["S", 0.5781, 0.2318, 0.1258], ["W", 0.0749, 0.8954, 0.0649], ["S", 0.7429, 0.564, 0.9998], ["S", 0.7411, 0.5634, 0.1265], ["W", 0.0758, 0.3973, 0.0627], ["S", 0.7433, 0.0644, 0.998], ["S", 0.7441, 0.0683, 0.1233], ["O", 0.5585, 0.3679, 0.7285], ["O", 0.1075, 0.1909, 0.6082], ["O", 0.6224, 0.9966, 0.5138], ["Al", 0.4872, 0.8071, 0.5138], ["O", 0.4599, 0.0707, 0.4405], ["Nd", 0.982, 0.4227, 0.396], ["O", 0.2033, 0.6385, 0.6776], ["Al", 0.784, 0.8015, 0.5204], ["O", 0.3708, 0.6704, 0.8469], ["O", 0.6096, 0.3904, 0.2484], ["O", 0.7928, 0.4364, 0.4334], ["Al", 0.4406, 0.3866, 0.4901], ["Al", 0.1974, 0.6104, 0.5472], ["O", 0.3487, 0.4154, 0.5968], ["Al", 0.8048, 0.0803, 0.4932], ["O", 0.2205, 0.338, 0.4307], ["Al", 0.7861, 0.0435, 0.8189], ["Al", 0.9131, 0.1697, 0.7012], ["Al", 0.6754, 0.3731, 0.5551], ["Al", 0.858, 0.051, 0.3661], ["Nd", 0.6192, 0.0369, 0.6216], ["Al", 0.7322, 0.2514, 0.3144], ["O", 0.7846, 0.8922, 0.3317], ["Nd", 0.6739, 0.769, 0.72], ["O", 0.2877, 0.1469, 0.3812], ["Nd", 0.706, 0.774, 0.2551], ["O", 0.3062, 0.2236, 0.5145], ["O", 0.9327, 0.9134, 0.7518], ["Al", 0.338, 0.5306, 0.8062], ["O", 0.3653, 0.8953, 0.5227], ["Nd", 0.9662, 0.5369, 0.6382], ["O", 0.634, 0.8848, 0.8036], ["O", 0.9619, 0.3427, 0.68], ["O", 0.8498, 0.4338, 0.3107], ["Nd", 0.1117, 0.0966, 0.4556], ["O", 0.9287, 0.2604, 0.4752], ["O", 0.6949, 0.4419, 0.6244], ["Al", 0.2005, 0.8818, 0.5413], ["O", 0.0814, 0.2058, 0.7246], ["O", 0.0903, 0.4509, 0.5822], ["O", 0.381, 0.2112, 0.6407], ["Al", 0.7263, 0.6231, 0.6157], ["O", 0.5732, 0.1907, 0.5559], ["O", 0.6416, 0.1606, 0.2554], ["O", 0.0356, 0.1029, 0.3682], ["Al", 0.9333, 0.086, 0.5938], ["O", 0.7901, 0.9954, 0.4316], ["O", 0.8943, 0.9911, 0.5303], ["Nd", 0.9807, 0.3549, 0.804], ["O", 0.5376, 0.8439, 0.6798], ["O", 0.6142, 0.1869, 0.6807], ["O", 0.1987, 0.5018, 0.7617], ["O", 0.2593, 0.3577, 0.8355], ["Al", 0.9807, 0.8156, 0.709], ["O", 0.0657, 0.3691, 0.8961], ["O", 0.9603, 0.1219, 0.8446], ["O", 0.8462, 0.1757, 0.5693], ["O", 0.8076, 0.1372, 0.7579], ["O", 0.2396, 0.7096, 0.2627], ["Al", 0.5564, 0.3068, 0.6653], ["Al", 0.1653, 0.6491, 0.7537], ["Nd", 0.27, 0.8041, 0.4195], ["O", 0.2024, 0.0099, 0.5824], ["O", 0.5944, 0.4587, 0.5292], ["O", 0.6651, 0.9405, 0.22], ["Al", 0.1713, 0.1256, 0.3239], ["Al", 0.6538, 0.4131, 0.3935], ["O", 0.1419, 0.9696, 0.6939], ["O", 0.051, 0.5976, 0.8126], ["O", 0.7379, 0.1617, 0.8514], ["O", 0.4039, 0.5232, 0.497], ["Al", 0.3639, 0.8014, 0.6848], ["Al", 0.1113, 0.2404, 0.879], ["O", 0.4938, 0.5698, 0.2353], ["O", 0.2772, 0.3116, 0.3131], ["O", 0.8016, 0.749, 0.4564], ["O", 0.1585, 0.5671, 0.479], ["O", 0.5145, 0.337, 0.8312], ["O", 0.1382, 0.987, 0.2832], ["O", 0.8321, 0.0288, 0.6542], ["O", 0.6842, 0.5503, 0.3486], ["O", 0.4494, 0.9876, 0.8356], ["O", 0.5939, 0.2519, 0.3538], ["O", 0.4227, 0.5355, 0.3806], ["O", 0.4878, 0.5622, 0.7689], ["Al", 0.5057, 0.066, 0.5046], ["Nd", 0.0751, 0.7636, 0.2983], ["Al", 0.947, 0.3427, 0.538], ["O", 0.8567, 0.4373, 0.5462], ["O", 0.7597, 0.6188, 0.7866], ["Nd", 0.3162, 0.5504, 0.2981], ["O", 0.3734, 0.6859, 0.5676], ["Al", 0.3058, 0.5382, 0.4377], ["Al", 0.1056, 0.0669, 0.7467], ["O", 0.2274, 0.1751, 0.8966], ["Al", 0.3332, 0.2446, 0.834], ["Al", 0.5862, 0.4775, 0.783], ["O", 0.8369, 0.715, 0.6694], ["O", 0.1105, 0.7055, 0.5659], ["Al", 0.4688, 0.5857, 0.5683], ["Al", 0.3456, 0.3482, 0.3817], ["O", 0.5123, 0.7621, 0.3089], ["Al", 0.2757, 0.0248, 0.6458], ["O", 0.1312, 0.8845, 0.4777], ["Nd", 0.6337, 0.7375, 0.3955], ["O", 0.4926, 0.3652, 0.4249], ["O", 0.833, 0.1917, 0.3465], ["Al", 0.4301, 0.1135, 0.3777], ["Nd", 0.2041, 0.4119, 0.6649], ["Al", 0.2766, 0.2286, 0.5843], ["O", 0.0406, 0.6828, 0.3889], ["O", 0.4389, 0.745, 0.4468], ["O", 0.8381, 0.7076, 0.5613], ["Al", 0.7519, 0.5152, 0.2894], ["O", 0.3675, 0.9359, 0.6473], ["O", 0.8561, 0.6745, 0.2572], ["Nd", 0.4533, 0.9033, 0.2677], ["O", 0.3637, 0.9517, 0.3436], ["O", 0.2481, 0.1113, 0.7887], ["O", 0.3377, 0.8016, 0.7568], ["O", 0.8073, 0.3968, 0.7793], ["O", 0.213, 0.57, 0.3789], ["O", 0.5793, 0.6337, 0.6301], ["O", 0.0135, 0.6769, 0.7262], ["Al", 0.8943, 0.5794, 0.7836], ["Nd", 0.602, 0.1966, 0.7752], ["Al", 0.4531, 0.8315, 0.8153], ["Nd", 0.9282, 0.6463, 0.4779], ["O", 0.6136, 0.759, 0.5356], ["H", 0.5086, 0.4914, 0.2277], ["H", 0.7137, 0.042, 0.2222], ["H", 0.5224, 0.3431, 0.2684], ["H", 0.6183, 0.228, 0.239], ["H", 0.2061, 0.0914, 0.9167], ["H", 0.3542, 0.969, 0.8302], ["H", 0.1385, 0.4638, 0.9049], ["H", 0.7055, 0.1513, 0.888]]}, "definitions": "The barrier for holes is the channel's valence edge less the insulator's, and that for electrons is the insulator's conduction edge less the channel's. By our own rule, the glass's valence edge passes over one filled level for every 20 anions, which in oxides usually puts it 0.2 to 0.7 eV under the highest, and with nitrogen can put it further. Its conduction edge passes over up to as many empty levels that are spread over fewer than ten atoms.", "run_times": ["r²SCAN and HSE06 on the channel in our DFT code, 2 runs (3 to 12 atoms): 22 to 28 s each on 16 vCPUs (AMD EPYC, Intel Xeon).", "melt, quench and vibrations of the glass with PET-MAD, 6 runs (115 atoms): 969 to 2,540 s each on 4 vCPUs (AMD EPYC, Intel Xeon).", "r²SCAN relaxation of the glass in our DFT code, 6 runs (115 atoms): 91 to 423 s each on 16 vCPUs (AMD EPYC, Intel Xeon).", "levels of the glass in our DFT code, once with HSE06 and twice with dielectric-dependent PBE0, 6 runs (115 atoms): 174 to 506 s each on 16 vCPUs (AMD EPYC, Intel Xeon).", "melt and quench of the film with PET-MAD, 16 runs (137 atoms): 819 to 2,213 s each on 4 vCPUs (AMD EPYC, Intel Xeon).", "relaxation of the sheet on the film with PET-MAD and D3, 16 runs (173 atoms): 257 to 993 s each on 4 vCPUs (AMD EPYC, Intel Xeon).", "r²SCAN+rVV10 relaxation of the stack in our DFT code, 16 runs (173 atoms): 75 to 126 s each on 16 vCPUs (AMD EPYC, Intel Xeon)."]}